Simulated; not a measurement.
{"formula": "ZrNi2Zn20", "space_group": "Fd-3m", "property": "dilute substitutional solute", "of": {"solute": "S"}, "method": {"name": "r²SCAN supercell, relaxed in a fixed cell and corrected for its strain", "program": "dft", "known_error": "In pure non-magnetic metals, plain r²SCAN missed 22 measured heats of solution by 0.13 eV on average and up to 0.5, 32 changes of volume by 0.6 Å³ and up to 3.8, with transition metals' the worst, and 18 bindings with a vacancy by 0.07 eV and up to 0.2, and all three heats at saturation were 0.3 to 0.7 eV too high; no compound was checked."}, "notes": ["One atom of S took the place of one of Zn or Zr or Ni in a supercell of 92 atoms that repeats every 9.7 Å, and the atoms were relaxed in the fixed cell. Each of five unlike sites was calculated.", "An element's sites are numbered in the order in which the structure lists them."], "structure": {"origin_choice": 2, "cell": {"a": 13.714}, "sites": [["Zr", "8a", 0.125, 0.125, 0.125], ["Ni", "16d", 0.5, 0.5, 0.5], ["Zn", "16c", 0, 0, 0], ["Zn", "48f", 0.4881, 0.125, 0.125], ["Zn", "96g", 0.0601, 0.0601, 0.3235]], "relaxed_in": "r²SCAN", "starting_structure": "a calculated one from the Materials Project"}, "values": {"replaces": "Zn", "site": ["Zn", "96g", 0.0601, 0.0601, 0.3235], "heat_of_solution_from_its_element_eV": 0.21, "chemical_potential_of_the_replaced_atom_for_that_heat_from_its_element_eV": -0.14, "heat_of_solution_at_saturation_eV": 2.19, "change_of_volume_Å3_per_solute_atom": 7.6}, "ground_state": {"method": "r²SCAN", "program": "dft", "energy_above_hull_meV_per_atom": 0, "magnetic_order": "none"}, "notes_on_the_results": {"notes": ["Its heat of solution on Zn3 is 0.21 eV, counted from orthorhombic S₈ (space group Fddd). That is for the growth of the host that favours the solute most, with a chemical potential, counted from the element at 0 K, of −0.14 eV for Zn, in equilibrium with solid ZrNi₂Zn₃ from Alexandria. The heat would be 0.45 eV on Zn1, 0.87 eV on Zr, 0.88 eV on Zn2 and 1.78 eV on Ni, in the growth that favours each. So those differences needn't be site preferences. The S prefers the site of Zn3 to that of Zr by 2.11 eV where the host is grown poorest in Zn, the site of Zn3 to that of Zr by 0.51 eV where it is poorest in Zr, and the site of Zn3 to that of Zr by 0.92 eV where it is poorest in Ni. At saturation the heat on Zn3 is 2.19 eV, with chemical potentials, counted from the elements at 0 K, of −1.90 eV for S and −0.06 eV for Zn, in equilibrium with solid Ni₂Zn₁₁ from the Materials Project, solid ZnS from the Materials Project and solid ZrS (structure by analogy). That heat depends on how stable solid ZrS really is, for which only a predicted structure was used. The higher the heat at saturation, the less dissolves.", "With the S on Zn3, relaxing moves the nearest atoms: 10 Zn by between 0.08 Å inwards and 0.29 Å outwards; 1 Ni by 0.16 Å outwards; 1 Zr by 0.09 Å outwards. The S ends 0.59 Å off the site, and as nearest neighbours has 5 Zn at 2.44 to 2.90 Å and 1 Zr at 2.50 Å. By the cell's stress and the host's bulk modulus, each atom of S would swell the crystal by 7.6 Å³, or 54% of a mean atom's volume. For the fixed cell's strain, 0.01 eV has been taken off its energy there. This state has no moments, and no run started with one on the solute.", "On Zn1 the S would change the volume by +5.2 Å³, ends 0.66 Å off the site, and has 4 Zn at 2.53 to 2.64 Å and 2 Zr at 2.84 to 2.98 Å. On Zr it would change the volume by +12.6 Å³, ends 1.26 Å off the site, and has 3 Zn at 2.27 to 2.34 Å. On Zn2 it would change the volume by +4.2 Å³, and has 2 Ni at 2.33 Å and 10 Zn at 2.50 to 2.88 Å. On Ni it would change the volume by +21.8 Å³, ends 1.15 Å off the site, and has 5 Zn at 2.18 to 2.48 Å.", "No site between the atoms was calculated. Each cell was relaxed again after the S had been pushed 0.3 Å off its place, so that no symmetry could hold it. That lowered the cell's energy by 0.15 eV for the lone S on Zn1, 1.72 eV for the lone S on Zr and 0.78 eV for the lone S on Ni, and the results above are for those forms. A lower form may still have been missed. Zero-point motion and the entropy of vibrations are left out."]}, "run_times": {"this_property": ["Choice of a supercell: 1 s on 16 vCPUs (AMD EPYC).", "r²SCAN single point, 19 runs: from 20 s (46 atoms, 6×6×6 k-mesh) to 10 min (92 atoms, 108 k-points) on 16 vCPUs, summing to 68 min.", "r²SCAN relaxation in a fixed cell, 18 runs (92 atoms, 18 k-points): from 35 s (4 steps) to 4.8 min (10 steps) on 16 vCPUs, summing to 38 min.", "Together these used 28 vCPU-hours.", "Its runs, timed or not, include those on the perfect crystal, but not any shared ones behind its elements' energies and its competing phases."]}}